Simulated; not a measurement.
{"series": "XPS shifts: oxygen vacancies in amorphous In–Ga–Zn oxide (In:Ga:Zn = 3:2:1)", "what_changes": "the site", "about": "These values are gathered from the members' own records, and the series may have further members that aren't given here. A pair of members is compared in the methods that have both. The methods disagree on it if two put it in opposite orders, each by more than any stated margin, and it's otherwise too close to tell if one is within that margin. Signs are counted likewise. A percentage is null where the mean size is within the margin. Agreement between methods doesn't show that they're right.", "quantities": [{"quantity": "the change from the perfect film in the mean initial-state shift of the O within 4 Å of the defect at charge 0, in eV", "methods_and_checks": ["Plane-wave PAW DFT in VASP 6.6.1, with the potentials In_d, Ga_d_GW, Zn, O and H, at 450 eV, in a periodic amorphous cell of about 72 metal atoms, made self-consistent at the one k-point (¼, ¼, ¼). Each run begins with a rough one in PBEsol, which in a charged cell gives a BRMIX warning, as it starts from neutral atoms. Every run is a single point at a structure that r²SCAN relaxed in our DFT code, in a cell that a learned potential had quenched. A defect's structure is a minimum from a search about one site. It needn't be the lowest there, nor its charge the stable one. The cell has one defect for about 100 O, and a uniform background cancels any charge. Its O are matched to the perfect film's by the least movement, which also names any vacant site, and a distance from the defect is from the nearest of that site and its H. r²SCAN and LAK are meta-GGAs, and HSE06 is a screened hybrid. A shift is a core electron's binding energy, as XPS sees it, less its element's mean in the perfect cell. An initial-state shift has no hole, and is that of the depth of r²SCAN's 1s level, for the metals too. A shift with the hole comes from the cost in total energy of taking an electron from one atom's O 1s, In 3d, Ga 2p or Zn 2p shell and out of the cell, while the valence electrons relax, without spin, and the atoms and the other core electrons are held. That cost less the 1s level's depth is set against its mean over eight O, or two atoms of that metal, drawn at random from the perfect cell, and the difference is added to the initial-state shift. A defect's cell is aligned with the perfect one on the levels of the half of the atoms that lie furthest from the defect. The atoms described are any hydroxyl's O, the nearest metal to any H on metal and, where electrons are trapped, the nearby metal or pair of metals whose spheres gain most s electrons in r²SCAN. Beside an H, those must also match the metals that hold the electrons in our DFT code. If that leaves no O or no metal, the most changed one is added, which is that within 4 Å whose 1s level the defect moves most, up or down. In, Ga and Zn count as bonded to O within 2.65, 2.35 and 2.5 Å, and to H within 2.45, 2.2 and 2.25, and H to O within 1.3. An initial-state shift can have the wrong sign beside a defect: in our first 450 or so defects, r²SCAN's hole added 0.4 to 1.0 eV at a hydroxyl, and took 0.3 to 1.0 eV from a metal with trapped electrons, 0.2 ± 0.1 from a hydride's metal and 0.1 ± 0.2 from an O beside a vacancy. Beside a charged defect that was alone, with no free carriers, the shifts would be roughly 0.2 eV higher for each positive charge and lower for each negative one, which can be 100% of them, and that isn't added. The few drawn atoms leave the zero of the shifts with a hole unsure by about 0.04 eV, or 8% of a shift of 0.5 eV. In five defects' cells, a cutoff of 600 eV or four k-points moved r²SCAN's shifts by at most 0.01 eV, or 2% of their mean size. Between gases, such shifts were within about 5% of those of PySCF with all electrons, though each metal had only two or three gases. No larger cell was tried, and no second code has repeated a film. Against hydroxyls' measured O 1s shifts in eight crystalline hydroxides and oxyhydroxides, r²SCAN's were 14% (0.16 eV) off on average, mostly too small, which passes our bar of 25%. LAK's and HSE06's were 12% off. In amorphous InGaZnO₄, ZnGa₂O₄ and ZnAl₂O₄, seven separations of O 1s from a metal's line, less the same in that metal's own oxide, were 92% (0.23 eV) off in r²SCAN, which misses that bar, though the sources themselves scatter by 0.1 to 0.3 eV. The shifts of metal–metal bonds in GaSe and InSe had the right sign and were 33% too small, but are too few for a test. No shift at a vacancy or a hydride was checked."], "members": [{"member": "cell 1, site 154", "note": "Its form relaxes to another structure in HSE06.", "r²SCAN": -0.08}, {"member": "cell 1, site 157", "r²SCAN": -0.02}, {"member": "cell 1, site 159", "r²SCAN": 0.0}, {"member": "cell 1, site 94", "r²SCAN": 0.02}, {"member": "cell 2, site 109", "note": "Its form is shallow in r²SCAN, and may ionise in a larger cell.", "r²SCAN": 0.11}, {"member": "cell 2, site 113", "r²SCAN": 0.08}, {"member": "cell 2, site 170", "note": "Its form is shallow in r²SCAN, and may ionise in a larger cell.", "r²SCAN": 0.0}, {"member": "cell 2, site 82"}, {"member": "cell 3, site 118", "r²SCAN": 0.03}, {"member": "cell 3, site 121", "r²SCAN": 0.01}, {"member": "cell 3, site 129", "r²SCAN": 0.02}, {"member": "cell 3, site 141", "r²SCAN": 0.04}, {"member": "cell 4, site 122", "note": "Its form is shallow in r²SCAN, and may ionise in a larger cell.", "r²SCAN": -0.1}, {"member": "cell 4, site 166", "r²SCAN": 0.02}, {"member": "cell 4, site 167", "r²SCAN": -0.03}, {"member": "cell 4, site 78", "note": "Its form relaxes to another structure in HSE06.", "r²SCAN": -0.04}, {"member": "cell 5, site 109", "r²SCAN": 0.11}, {"member": "cell 5, site 110", "note": "Its form is shallow in r²SCAN, and may ionise in a larger cell.", "r²SCAN": -0.01}, {"member": "cell 5, site 117", "r²SCAN": 0.1}, {"member": "cell 5, site 73", "r²SCAN": -0.08}, {"member": "cell 6, site 108", "r²SCAN": -0.08}, {"member": "cell 6, site 118", "r²SCAN": 0.06}, {"member": "cell 6, site 150", "r²SCAN": -0.02}, {"member": "cell 6, site 85", "r²SCAN": 0.08}, {"member": "cell 7, site 111", "note": "Its form relaxes to another structure in HSE06.", "r²SCAN": 0.23}, {"member": "cell 7, site 76", "r²SCAN": 0.06}, {"member": "cell 7, site 78", "r²SCAN": -0.02}, {"member": "cell 7, site 80", "note": "Its form leaves a lasting rearrangement of the film.", "r²SCAN": 0.27}, {"member": "cell 8, site 107", "note": "Its form leaves a lasting rearrangement of the film.", "r²SCAN": 0.0}, {"member": "cell 8, site 126", "r²SCAN": 0.02}, {"member": "cell 8, site 129", "note": "Its form is shallow in r²SCAN, and may ionise in a larger cell.", "r²SCAN": 0.01}, {"member": "cell 8, site 85"}]}, {"quantity": "the change from the perfect film in the number of the cell's O with an initial-state shift of over +0.8 eV at charge 0", "methods_and_checks": ["Plane-wave PAW DFT in VASP 6.6.1, with the potentials In_d, Ga_d_GW, Zn, O and H, at 450 eV, in a periodic amorphous cell of about 72 metal atoms, made self-consistent at the one k-point (¼, ¼, ¼). Each run begins with a rough one in PBEsol, which in a charged cell gives a BRMIX warning, as it starts from neutral atoms. Every run is a single point at a structure that r²SCAN relaxed in our DFT code, in a cell that a learned potential had quenched. A defect's structure is a minimum from a search about one site. It needn't be the lowest there, nor its charge the stable one. The cell has one defect for about 100 O, and a uniform background cancels any charge. Its O are matched to the perfect film's by the least movement, which also names any vacant site, and a distance from the defect is from the nearest of that site and its H. r²SCAN and LAK are meta-GGAs, and HSE06 is a screened hybrid. A shift is a core electron's binding energy, as XPS sees it, less its element's mean in the perfect cell. An initial-state shift has no hole, and is that of the depth of r²SCAN's 1s level, for the metals too. A shift with the hole comes from the cost in total energy of taking an electron from one atom's O 1s, In 3d, Ga 2p or Zn 2p shell and out of the cell, while the valence electrons relax, without spin, and the atoms and the other core electrons are held. That cost less the 1s level's depth is set against its mean over eight O, or two atoms of that metal, drawn at random from the perfect cell, and the difference is added to the initial-state shift. A defect's cell is aligned with the perfect one on the levels of the half of the atoms that lie furthest from the defect. The atoms described are any hydroxyl's O, the nearest metal to any H on metal and, where electrons are trapped, the nearby metal or pair of metals whose spheres gain most s electrons in r²SCAN. Beside an H, those must also match the metals that hold the electrons in our DFT code. If that leaves no O or no metal, the most changed one is added, which is that within 4 Å whose 1s level the defect moves most, up or down. In, Ga and Zn count as bonded to O within 2.65, 2.35 and 2.5 Å, and to H within 2.45, 2.2 and 2.25, and H to O within 1.3. An initial-state shift can have the wrong sign beside a defect: in our first 450 or so defects, r²SCAN's hole added 0.4 to 1.0 eV at a hydroxyl, and took 0.3 to 1.0 eV from a metal with trapped electrons, 0.2 ± 0.1 from a hydride's metal and 0.1 ± 0.2 from an O beside a vacancy. Beside a charged defect that was alone, with no free carriers, the shifts would be roughly 0.2 eV higher for each positive charge and lower for each negative one, which can be 100% of them, and that isn't added. The few drawn atoms leave the zero of the shifts with a hole unsure by about 0.04 eV, or 8% of a shift of 0.5 eV. In five defects' cells, a cutoff of 600 eV or four k-points moved r²SCAN's shifts by at most 0.01 eV, or 2% of their mean size. Between gases, such shifts were within about 5% of those of PySCF with all electrons, though each metal had only two or three gases. No larger cell was tried, and no second code has repeated a film. Against hydroxyls' measured O 1s shifts in eight crystalline hydroxides and oxyhydroxides, r²SCAN's were 14% (0.16 eV) off on average, mostly too small, which passes our bar of 25%. LAK's and HSE06's were 12% off. In amorphous InGaZnO₄, ZnGa₂O₄ and ZnAl₂O₄, seven separations of O 1s from a metal's line, less the same in that metal's own oxide, were 92% (0.23 eV) off in r²SCAN, which misses that bar, though the sources themselves scatter by 0.1 to 0.3 eV. The shifts of metal–metal bonds in GaSe and InSe had the right sign and were 33% too small, but are too few for a test. No shift at a vacancy or a hydride was checked."], "members": [{"member": "cell 1, site 154", "note": "Its form relaxes to another structure in HSE06.", "r²SCAN": 2.0}, {"member": "cell 1, site 157", "r²SCAN": 0.0}, {"member": "cell 1, site 159", "r²SCAN": 1.0}, {"member": "cell 1, site 94", "r²SCAN": 1.0}, {"member": "cell 2, site 109", "note": "Its form is shallow in r²SCAN, and may ionise in a larger cell.", "r²SCAN": -2.0}, {"member": "cell 2, site 113", "r²SCAN": 0.0}, {"member": "cell 2, site 170", "note": "Its form is shallow in r²SCAN, and may ionise in a larger cell.", "r²SCAN": 0.0}, {"member": "cell 2, site 82", "r²SCAN": 1.0}, {"member": "cell 3, site 118", "r²SCAN": 0.0}, {"member": "cell 3, site 121", "r²SCAN": 0.0}, {"member": "cell 3, site 129", "r²SCAN": 0.0}, {"member": "cell 3, site 141", "r²SCAN": 0.0}, {"member": "cell 4, site 122", "note": "Its form is shallow in r²SCAN, and may ionise in a larger cell.", "r²SCAN": 0.0}, {"member": "cell 4, site 166", "r²SCAN": 0.0}, {"member": "cell 4, site 167", "r²SCAN": 0.0}, {"member": "cell 4, site 78", "note": "Its form relaxes to another structure in HSE06.", "r²SCAN": -1.0}, {"member": "cell 5, site 109", "r²SCAN": 1.0}, {"member": "cell 5, site 110", "note": "Its form is shallow in r²SCAN, and may ionise in a larger cell.", "r²SCAN": 1.0}, {"member": "cell 5, site 117", "r²SCAN": 1.0}, {"member": "cell 5, site 73", "r²SCAN": 0.0}, {"member": "cell 6, site 108", "r²SCAN": 1.0}, {"member": "cell 6, site 118", "r²SCAN": 2.0}, {"member": "cell 6, site 150", "r²SCAN": 1.0}, {"member": "cell 6, site 85", "r²SCAN": 0.0}, {"member": "cell 7, site 111", "note": "Its form relaxes to another structure in HSE06.", "r²SCAN": 0.0}, {"member": "cell 7, site 76", "r²SCAN": 0.0}, {"member": "cell 7, site 78", "r²SCAN": 0.0}, {"member": "cell 7, site 80", "note": "Its form leaves a lasting rearrangement of the film.", "r²SCAN": 0.0}, {"member": "cell 8, site 107", "note": "Its form leaves a lasting rearrangement of the film.", "r²SCAN": 0.0}, {"member": "cell 8, site 126", "r²SCAN": 0.0}, {"member": "cell 8, site 129", "note": "Its form is shallow in r²SCAN, and may ionise in a larger cell.", "r²SCAN": 0.0}, {"member": "cell 8, site 85", "r²SCAN": 0.0}]}, {"quantity": "the change from the perfect film in the mean initial-state shift of the O within 4 Å of the defect at charge +2, in eV", "methods_and_checks": ["Plane-wave PAW DFT in VASP 6.6.1, with the potentials In_d, Ga_d_GW, Zn, O and H, at 450 eV, in a periodic amorphous cell of about 72 metal atoms, made self-consistent at the one k-point (¼, ¼, ¼). Each run begins with a rough one in PBEsol, which in a charged cell gives a BRMIX warning, as it starts from neutral atoms. Every run is a single point at a structure that r²SCAN relaxed in our DFT code, in a cell that a learned potential had quenched. A defect's structure is a minimum from a search about one site. It needn't be the lowest there, nor its charge the stable one. The cell has one defect for about 100 O, and a uniform background cancels any charge. Its O are matched to the perfect film's by the least movement, which also names any vacant site, and a distance from the defect is from the nearest of that site and its H. r²SCAN and LAK are meta-GGAs, and HSE06 is a screened hybrid. A shift is a core electron's binding energy, as XPS sees it, less its element's mean in the perfect cell. An initial-state shift has no hole, and is that of the depth of r²SCAN's 1s level, for the metals too. A shift with the hole comes from the cost in total energy of taking an electron from one atom's O 1s, In 3d, Ga 2p or Zn 2p shell and out of the cell, while the valence electrons relax, without spin, and the atoms and the other core electrons are held. That cost less the 1s level's depth is set against its mean over eight O, or two atoms of that metal, drawn at random from the perfect cell, and the difference is added to the initial-state shift. A defect's cell is aligned with the perfect one on the levels of the half of the atoms that lie furthest from the defect. The atoms described are any hydroxyl's O, the nearest metal to any H on metal and, where electrons are trapped, the nearby metal or pair of metals whose spheres gain most s electrons in r²SCAN. Beside an H, those must also match the metals that hold the electrons in our DFT code. If that leaves no O or no metal, the most changed one is added, which is that within 4 Å whose 1s level the defect moves most, up or down. In, Ga and Zn count as bonded to O within 2.65, 2.35 and 2.5 Å, and to H within 2.45, 2.2 and 2.25, and H to O within 1.3. An initial-state shift can have the wrong sign beside a defect: in our first 450 or so defects, r²SCAN's hole added 0.4 to 1.0 eV at a hydroxyl, and took 0.3 to 1.0 eV from a metal with trapped electrons, 0.2 ± 0.1 from a hydride's metal and 0.1 ± 0.2 from an O beside a vacancy. Beside a charged defect that was alone, with no free carriers, the shifts would be roughly 0.2 eV higher for each positive charge and lower for each negative one, which can be 100% of them, and that isn't added. The few drawn atoms leave the zero of the shifts with a hole unsure by about 0.04 eV, or 8% of a shift of 0.5 eV. In five defects' cells, a cutoff of 600 eV or four k-points moved r²SCAN's shifts by at most 0.01 eV, or 2% of their mean size. Between gases, such shifts were within about 5% of those of PySCF with all electrons, though each metal had only two or three gases. No larger cell was tried, and no second code has repeated a film. Against hydroxyls' measured O 1s shifts in eight crystalline hydroxides and oxyhydroxides, r²SCAN's were 14% (0.16 eV) off on average, mostly too small, which passes our bar of 25%. LAK's and HSE06's were 12% off. In amorphous InGaZnO₄, ZnGa₂O₄ and ZnAl₂O₄, seven separations of O 1s from a metal's line, less the same in that metal's own oxide, were 92% (0.23 eV) off in r²SCAN, which misses that bar, though the sources themselves scatter by 0.1 to 0.3 eV. The shifts of metal–metal bonds in GaSe and InSe had the right sign and were 33% too small, but are too few for a test. No shift at a vacancy or a hydride was checked."], "members": [{"member": "cell 1, site 154", "note": "Its form lies over another that a wider search found at its site.", "r²SCAN": -0.03}, {"member": "cell 1, site 154, from a later search", "r²SCAN": 0.03}, {"member": "cell 1, site 157", "note": "Its form leaves a lasting rearrangement of the film.", "r²SCAN": 0.09}, {"member": "cell 1, site 159", "r²SCAN": 0.15}, {"member": "cell 1, site 94"}, {"member": "cell 2, site 109", "note": "Its form leaves a lasting rearrangement of the film.", "r²SCAN": -0.06}, {"member": "cell 2, site 113", "note": "Its form leaves a lasting rearrangement of the film. Its form lies over another that a wider search found at its site.", "r²SCAN": 0.05}, {"note": "Its form leaves a lasting rearrangement of the film. Its form lies over another that a wider search found at its site."}, {"member": "cell 2, site 170", "r²SCAN": 0.03}, {"member": "cell 2, site 82", "r²SCAN": 0.27}, {"member": "cell 3, site 118", "r²SCAN": 0.23}, {"member": "cell 3, site 121", "note": "Its form leaves a lasting rearrangement of the film.", "r²SCAN": 0.0}, {"member": "cell 3, site 129", "note": "Its form leaves a lasting rearrangement of the film.", "r²SCAN": 0.27}, {"member": "cell 3, site 141", "note": "Its form lies over another that a wider search found at its site. Its form relaxes to another structure in HSE06.", "r²SCAN": 0.2}, {"member": "cell 3, site 141, from a later search", "note": "Its form leaves a lasting rearrangement of the film.", "r²SCAN": 0.06}, {"member": "cell 4, site 122", "r²SCAN": 0.21}, {"member": "cell 4, site 166", "r²SCAN": 0.11}, {"member": "cell 4, site 167", "r²SCAN": 0.09}, {"member": "cell 4, site 78"}, {"member": "cell 5, site 109"}, {"member": "cell 5, site 110", "r²SCAN": 0.15}, {"member": "cell 5, site 117", "r²SCAN": 0.19}, {"member": "cell 5, site 73", "note": "Its form leaves a lasting rearrangement of the film.", "r²SCAN": 0.11}, {"member": "cell 6, site 108", "note": "Its form lies over another that a wider search found at its site.", "r²SCAN": 0.1}, {"member": "cell 6, site 108, from a later search", "note": "Its form leaves a lasting rearrangement of the film. Its form lies over another that a wider search found at its site."}, {"member": "cell 6, site 118", "r²SCAN": 0.15}, {"member": "cell 6, site 150", "r²SCAN": 0.32}, {"member": "cell 6, site 85", "r²SCAN": -0.04}, {"member": "cell 7, site 111", "note": "Its form lies over another that a wider search found at its site."}, {"member": "cell 7, site 76", "r²SCAN": 0.27}, {"member": "cell 7, site 78", "r²SCAN": 0.3}, {"member": "cell 7, site 80", "note": "Its form leaves a lasting rearrangement of the film."}, {"member": "cell 8, site 107", "note": "Its form leaves a lasting rearrangement of the film.", "r²SCAN": 0.26}, {"member": "cell 8, site 126", "r²SCAN": 0.15}, {"member": "cell 8, site 129", "r²SCAN": -0.07}, {"member": "cell 8, site 85", "r²SCAN": 0.32}]}, {"quantity": "the change from the perfect film in the number of the cell's O with an initial-state shift of over +0.8 eV at charge +2", "methods_and_checks": ["Plane-wave PAW DFT in VASP 6.6.1, with the potentials In_d, Ga_d_GW, Zn, O and H, at 450 eV, in a periodic amorphous cell of about 72 metal atoms, made self-consistent at the one k-point (¼, ¼, ¼). Each run begins with a rough one in PBEsol, which in a charged cell gives a BRMIX warning, as it starts from neutral atoms. Every run is a single point at a structure that r²SCAN relaxed in our DFT code, in a cell that a learned potential had quenched. A defect's structure is a minimum from a search about one site. It needn't be the lowest there, nor its charge the stable one. The cell has one defect for about 100 O, and a uniform background cancels any charge. Its O are matched to the perfect film's by the least movement, which also names any vacant site, and a distance from the defect is from the nearest of that site and its H. r²SCAN and LAK are meta-GGAs, and HSE06 is a screened hybrid. A shift is a core electron's binding energy, as XPS sees it, less its element's mean in the perfect cell. An initial-state shift has no hole, and is that of the depth of r²SCAN's 1s level, for the metals too. A shift with the hole comes from the cost in total energy of taking an electron from one atom's O 1s, In 3d, Ga 2p or Zn 2p shell and out of the cell, while the valence electrons relax, without spin, and the atoms and the other core electrons are held. That cost less the 1s level's depth is set against its mean over eight O, or two atoms of that metal, drawn at random from the perfect cell, and the difference is added to the initial-state shift. A defect's cell is aligned with the perfect one on the levels of the half of the atoms that lie furthest from the defect. The atoms described are any hydroxyl's O, the nearest metal to any H on metal and, where electrons are trapped, the nearby metal or pair of metals whose spheres gain most s electrons in r²SCAN. Beside an H, those must also match the metals that hold the electrons in our DFT code. If that leaves no O or no metal, the most changed one is added, which is that within 4 Å whose 1s level the defect moves most, up or down. In, Ga and Zn count as bonded to O within 2.65, 2.35 and 2.5 Å, and to H within 2.45, 2.2 and 2.25, and H to O within 1.3. An initial-state shift can have the wrong sign beside a defect: in our first 450 or so defects, r²SCAN's hole added 0.4 to 1.0 eV at a hydroxyl, and took 0.3 to 1.0 eV from a metal with trapped electrons, 0.2 ± 0.1 from a hydride's metal and 0.1 ± 0.2 from an O beside a vacancy. Beside a charged defect that was alone, with no free carriers, the shifts would be roughly 0.2 eV higher for each positive charge and lower for each negative one, which can be 100% of them, and that isn't added. The few drawn atoms leave the zero of the shifts with a hole unsure by about 0.04 eV, or 8% of a shift of 0.5 eV. In five defects' cells, a cutoff of 600 eV or four k-points moved r²SCAN's shifts by at most 0.01 eV, or 2% of their mean size. Between gases, such shifts were within about 5% of those of PySCF with all electrons, though each metal had only two or three gases. No larger cell was tried, and no second code has repeated a film. Against hydroxyls' measured O 1s shifts in eight crystalline hydroxides and oxyhydroxides, r²SCAN's were 14% (0.16 eV) off on average, mostly too small, which passes our bar of 25%. LAK's and HSE06's were 12% off. In amorphous InGaZnO₄, ZnGa₂O₄ and ZnAl₂O₄, seven separations of O 1s from a metal's line, less the same in that metal's own oxide, were 92% (0.23 eV) off in r²SCAN, which misses that bar, though the sources themselves scatter by 0.1 to 0.3 eV. The shifts of metal–metal bonds in GaSe and InSe had the right sign and were 33% too small, but are too few for a test. No shift at a vacancy or a hydride was checked."], "members": [{"member": "cell 1, site 154", "note": "Its form lies over another that a wider search found at its site.", "r²SCAN": 0.0}, {"member": "cell 1, site 154, from a later search", "r²SCAN": 3.0}, {"member": "cell 1, site 157", "note": "Its form leaves a lasting rearrangement of the film.", "r²SCAN": 0.0}, {"member": "cell 1, site 159", "r²SCAN": 1.0}, {"member": "cell 1, site 94", "r²SCAN": 2.0}, {"member": "cell 2, site 109", "note": "Its form leaves a lasting rearrangement of the film.", "r²SCAN": -1.0}, {"member": "cell 2, site 113", "note": "Its form leaves a lasting rearrangement of the film. Its form lies over another that a wider search found at its site.", "r²SCAN": 5.0}, {"note": "Its form leaves a lasting rearrangement of the film. Its form lies over another that a wider search found at its site.", "r²SCAN": 4.0}, {"member": "cell 2, site 170", "r²SCAN": 0.0}, {"member": "cell 2, site 82", "r²SCAN": 1.0}, {"member": "cell 3, site 118", "r²SCAN": 0.0}, {"member": "cell 3, site 121", "note": "Its form leaves a lasting rearrangement of the film.", "r²SCAN": 0.0}, {"member": "cell 3, site 129", "note": "Its form leaves a lasting rearrangement of the film.", "r²SCAN": 1.0}, {"member": "cell 3, site 141", "note": "Its form lies over another that a wider search found at its site. Its form relaxes to another structure in HSE06.", "r²SCAN": 2.0}, {"member": "cell 3, site 141, from a later search", "note": "Its form leaves a lasting rearrangement of the film.", "r²SCAN": 0.0}, {"member": "cell 4, site 122", "r²SCAN": 1.0}, {"member": "cell 4, site 166", "r²SCAN": 2.0}, {"member": "cell 4, site 167", "r²SCAN": 0.0}, {"member": "cell 4, site 78", "r²SCAN": 2.0}, {"member": "cell 5, site 109", "r²SCAN": 2.0}, {"member": "cell 5, site 110", "r²SCAN": 2.0}, {"member": "cell 5, site 117", "r²SCAN": 2.0}, {"member": "cell 5, site 73", "note": "Its form leaves a lasting rearrangement of the film.", "r²SCAN": 0.0}, {"member": "cell 6, site 108", "note": "Its form lies over another that a wider search found at its site.", "r²SCAN": 0.0}, {"member": "cell 6, site 108, from a later search", "note": "Its form leaves a lasting rearrangement of the film. Its form lies over another that a wider search found at its site.", "r²SCAN": 3.0}, {"member": "cell 6, site 118", "r²SCAN": 1.0}, {"member": "cell 6, site 150", "r²SCAN": 2.0}, {"member": "cell 6, site 85", "r²SCAN": 0.0}, {"member": "cell 7, site 111", "note": "Its form lies over another that a wider search found at its site.", "r²SCAN": 1.0}, {"member": "cell 7, site 76", "r²SCAN": 2.0}, {"member": "cell 7, site 78", "r²SCAN": 2.0}, {"member": "cell 7, site 80", "note": "Its form leaves a lasting rearrangement of the film.", "r²SCAN": 4.0}, {"member": "cell 8, site 107", "note": "Its form leaves a lasting rearrangement of the film.", "r²SCAN": 3.0}, {"member": "cell 8, site 126", "r²SCAN": 2.0}, {"member": "cell 8, site 129", "r²SCAN": 0.0}, {"member": "cell 8, site 85", "r²SCAN": 0.0}]}, {"quantity": "the Ga 2p shift of a metal with a share of the trapped electrons at charge 0, with the hole, in eV", "methods_and_checks": ["Plane-wave PAW DFT in VASP 6.6.1, with the potentials In_d, Ga_d_GW, Zn, O and H, at 450 eV, in a periodic amorphous cell of about 72 metal atoms, made self-consistent at the one k-point (¼, ¼, ¼). Each run begins with a rough one in PBEsol, which in a charged cell gives a BRMIX warning, as it starts from neutral atoms. Every run is a single point at a structure that r²SCAN relaxed in our DFT code, in a cell that a learned potential had quenched. A defect's structure is a minimum from a search about one site. It needn't be the lowest there, nor its charge the stable one. The cell has one defect for about 100 O, and a uniform background cancels any charge. Its O are matched to the perfect film's by the least movement, which also names any vacant site, and a distance from the defect is from the nearest of that site and its H. r²SCAN and LAK are meta-GGAs, and HSE06 is a screened hybrid. A shift is a core electron's binding energy, as XPS sees it, less its element's mean in the perfect cell. An initial-state shift has no hole, and is that of the depth of r²SCAN's 1s level, for the metals too. A shift with the hole comes from the cost in total energy of taking an electron from one atom's O 1s, In 3d, Ga 2p or Zn 2p shell and out of the cell, while the valence electrons relax, without spin, and the atoms and the other core electrons are held. That cost less the 1s level's depth is set against its mean over eight O, or two atoms of that metal, drawn at random from the perfect cell, and the difference is added to the initial-state shift. A defect's cell is aligned with the perfect one on the levels of the half of the atoms that lie furthest from the defect. The atoms described are any hydroxyl's O, the nearest metal to any H on metal and, where electrons are trapped, the nearby metal or pair of metals whose spheres gain most s electrons in r²SCAN. Beside an H, those must also match the metals that hold the electrons in our DFT code. If that leaves no O or no metal, the most changed one is added, which is that within 4 Å whose 1s level the defect moves most, up or down. In, Ga and Zn count as bonded to O within 2.65, 2.35 and 2.5 Å, and to H within 2.45, 2.2 and 2.25, and H to O within 1.3. An initial-state shift can have the wrong sign beside a defect: in our first 450 or so defects, r²SCAN's hole added 0.4 to 1.0 eV at a hydroxyl, and took 0.3 to 1.0 eV from a metal with trapped electrons, 0.2 ± 0.1 from a hydride's metal and 0.1 ± 0.2 from an O beside a vacancy. Beside a charged defect that was alone, with no free carriers, the shifts would be roughly 0.2 eV higher for each positive charge and lower for each negative one, which can be 100% of them, and that isn't added. The few drawn atoms leave the zero of the shifts with a hole unsure by about 0.04 eV, or 8% of a shift of 0.5 eV. In five defects' cells, a cutoff of 600 eV or four k-points moved r²SCAN's shifts by at most 0.01 eV, or 2% of their mean size. Between gases, such shifts were within about 5% of those of PySCF with all electrons, though each metal had only two or three gases. No larger cell was tried, and no second code has repeated a film. Against hydroxyls' measured O 1s shifts in eight crystalline hydroxides and oxyhydroxides, r²SCAN's were 14% (0.16 eV) off on average, mostly too small, which passes our bar of 25%. LAK's and HSE06's were 12% off. In amorphous InGaZnO₄, ZnGa₂O₄ and ZnAl₂O₄, seven separations of O 1s from a metal's line, less the same in that metal's own oxide, were 92% (0.23 eV) off in r²SCAN, which misses that bar, though the sources themselves scatter by 0.1 to 0.3 eV. The shifts of metal–metal bonds in GaSe and InSe had the right sign and were 33% too small, but are too few for a test. No shift at a vacancy or a hydride was checked."], "members": [{"member": "cell 1, site 154, Ga 50 (3 O)", "note": "Its form relaxes to another structure in HSE06.", "r²SCAN": -0.52, "LAK": -0.55, "HSE06": -0.54}, {"member": "cell 1, site 157, Ga 48 (3 O)", "r²SCAN": -0.72, "LAK": -0.73, "HSE06": -0.78}, {"member": "cell 3, site 118, Ga 51 (3 O)", "r²SCAN": -0.23, "LAK": -0.28}, {"member": "cell 3, site 121, Ga 37 (3 O)", "r²SCAN": -0.59, "LAK": -0.64, "HSE06": -0.64}, {"member": "cell 3, site 129, Ga 56 (3 O)", "r²SCAN": -0.56, "LAK": -0.58, "HSE06": -0.62}, {"member": "cell 3, site 141, Ga 53 (3 O)", "r²SCAN": -0.39, "LAK": -0.4, "HSE06": -0.43}, {"member": "cell 4, site 166, Ga 39 (3 O)", "r²SCAN": -0.77, "LAK": -0.8, "HSE06": -0.8}, {"member": "cell 4, site 167, Ga 43 (3 O)", "r²SCAN": -0.51, "LAK": -0.56, "HSE06": -0.55}, {"member": "cell 4, site 78, Ga 53 (4 O)", "note": "Its form relaxes to another structure in HSE06.", "r²SCAN": -0.66, "LAK": -0.7, "HSE06": -0.73}, {"member": "cell 5, site 109, Ga 39 (3 O)", "LAK": -0.2}, {"member": "cell 5, site 117, Ga 47 (4 O)", "r²SCAN": -0.34, "LAK": -0.38, "HSE06": -0.37}, {"member": "cell 6, site 108, Ga 41 (3 O)", "r²SCAN": -0.68, "LAK": -0.7, "HSE06": -0.72}, {"member": "cell 6, site 108, Ga 58 (3 O)", "r²SCAN": -0.38, "LAK": -0.4, "HSE06": -0.41}, {"member": "cell 6, site 118, Ga 54 (3 O)", "r²SCAN": -0.74, "LAK": -0.79, "HSE06": -0.82}, {"member": "cell 6, site 150, Ga 59 (3 O)", "r²SCAN": -0.46, "LAK": -0.47, "HSE06": -0.51}, {"member": "cell 7, site 78, Ga 58 (3 O)", "r²SCAN": -0.5, "LAK": -0.53, "HSE06": -0.56}, {"member": "cell 7, site 80, Ga 46 (3 O)", "note": "Its form leaves a lasting rearrangement of the film.", "r²SCAN": -0.32, "LAK": -0.35, "HSE06": -0.38}, {"member": "cell 7, site 80, Ga 54 (3 O)", "note": "Its form leaves a lasting rearrangement of the film.", "r²SCAN": -0.01, "LAK": -0.04, "HSE06": -0.03}, {"member": "cell 8, site 126, Ga 56 (3 O)", "LAK": -0.49, "HSE06": -0.46}]}, {"quantity": "the In 3d shift of a metal with a share of the trapped electrons at charge 0, with the hole, in eV", "methods_and_checks": ["Plane-wave PAW DFT in VASP 6.6.1, with the potentials In_d, Ga_d_GW, Zn, O and H, at 450 eV, in a periodic amorphous cell of about 72 metal atoms, made self-consistent at the one k-point (¼, ¼, ¼). Each run begins with a rough one in PBEsol, which in a charged cell gives a BRMIX warning, as it starts from neutral atoms. Every run is a single point at a structure that r²SCAN relaxed in our DFT code, in a cell that a learned potential had quenched. A defect's structure is a minimum from a search about one site. It needn't be the lowest there, nor its charge the stable one. The cell has one defect for about 100 O, and a uniform background cancels any charge. Its O are matched to the perfect film's by the least movement, which also names any vacant site, and a distance from the defect is from the nearest of that site and its H. r²SCAN and LAK are meta-GGAs, and HSE06 is a screened hybrid. A shift is a core electron's binding energy, as XPS sees it, less its element's mean in the perfect cell. An initial-state shift has no hole, and is that of the depth of r²SCAN's 1s level, for the metals too. A shift with the hole comes from the cost in total energy of taking an electron from one atom's O 1s, In 3d, Ga 2p or Zn 2p shell and out of the cell, while the valence electrons relax, without spin, and the atoms and the other core electrons are held. That cost less the 1s level's depth is set against its mean over eight O, or two atoms of that metal, drawn at random from the perfect cell, and the difference is added to the initial-state shift. A defect's cell is aligned with the perfect one on the levels of the half of the atoms that lie furthest from the defect. The atoms described are any hydroxyl's O, the nearest metal to any H on metal and, where electrons are trapped, the nearby metal or pair of metals whose spheres gain most s electrons in r²SCAN. Beside an H, those must also match the metals that hold the electrons in our DFT code. If that leaves no O or no metal, the most changed one is added, which is that within 4 Å whose 1s level the defect moves most, up or down. In, Ga and Zn count as bonded to O within 2.65, 2.35 and 2.5 Å, and to H within 2.45, 2.2 and 2.25, and H to O within 1.3. An initial-state shift can have the wrong sign beside a defect: in our first 450 or so defects, r²SCAN's hole added 0.4 to 1.0 eV at a hydroxyl, and took 0.3 to 1.0 eV from a metal with trapped electrons, 0.2 ± 0.1 from a hydride's metal and 0.1 ± 0.2 from an O beside a vacancy. Beside a charged defect that was alone, with no free carriers, the shifts would be roughly 0.2 eV higher for each positive charge and lower for each negative one, which can be 100% of them, and that isn't added. The few drawn atoms leave the zero of the shifts with a hole unsure by about 0.04 eV, or 8% of a shift of 0.5 eV. In five defects' cells, a cutoff of 600 eV or four k-points moved r²SCAN's shifts by at most 0.01 eV, or 2% of their mean size. Between gases, such shifts were within about 5% of those of PySCF with all electrons, though each metal had only two or three gases. No larger cell was tried, and no second code has repeated a film. Against hydroxyls' measured O 1s shifts in eight crystalline hydroxides and oxyhydroxides, r²SCAN's were 14% (0.16 eV) off on average, mostly too small, which passes our bar of 25%. LAK's and HSE06's were 12% off. In amorphous InGaZnO₄, ZnGa₂O₄ and ZnAl₂O₄, seven separations of O 1s from a metal's line, less the same in that metal's own oxide, were 92% (0.23 eV) off in r²SCAN, which misses that bar, though the sources themselves scatter by 0.1 to 0.3 eV. The shifts of metal–metal bonds in GaSe and InSe had the right sign and were 33% too small, but are too few for a test. No shift at a vacancy or a hydride was checked."], "members": [{"member": "cell 1, site 154, In 8 (4 O)", "note": "Its form relaxes to another structure in HSE06.", "HSE06": -0.22}, {"member": "cell 1, site 159, In 15 (4 O)", "HSE06": -0.53}, {"member": "cell 1, site 159, In 33 (5 O)", "r²SCAN": -0.5, "LAK": -0.5, "HSE06": -0.58}, {"member": "cell 1, site 94, In 18 (5 O)", "r²SCAN": -0.32, "LAK": -0.33, "HSE06": -0.4}, {"member": "cell 1, site 94, In 5 (3 O)", "r²SCAN": -0.63, "LAK": -0.6, "HSE06": -0.73}, {"member": "cell 2, site 109, In 13 (3 O)", "note": "Its form is shallow in r²SCAN, and may ionise in a larger cell.", "r²SCAN": -0.4, "LAK": -0.36, "HSE06": -0.51}, {"r²SCAN": -0.7, "LAK": -0.71, "HSE06": -0.81}, {"member": "cell 2, site 170, In 28 (4 O)", "note": "Its form is shallow in r²SCAN, and may ionise in a larger cell.", "r²SCAN": -1.03, "LAK": -1.03, "HSE06": -1.2}, {"member": "cell 2, site 82, In 3 (4 O)", "r²SCAN": 0.22, "LAK": 0.28, "HSE06": 0.2}, {"member": "cell 3, site 121, In 24 (5 O)", "r²SCAN": -0.58, "LAK": -0.61, "HSE06": -0.67}, {"member": "cell 4, site 122, In 35 (5 O)", "note": "Its form is shallow in r²SCAN, and may ionise in a larger cell.", "r²SCAN": -0.74, "LAK": -0.77, "HSE06": -0.87}, {"member": "cell 4, site 166, In 13 (5 O)", "r²SCAN": -0.2, "LAK": -0.23, "HSE06": -0.24}, {"member": "cell 4, site 167, In 10 (4 O)", "r²SCAN": -0.37, "LAK": -0.42, "HSE06": -0.44}, {"member": "cell 4, site 78, In 27 (4 O)", "note": "Its form relaxes to another structure in HSE06.", "r²SCAN": -0.37, "LAK": -0.41, "HSE06": -0.44}, {"member": "cell 5, site 109, In 7 (4 O)", "r²SCAN": -0.07, "LAK": -0.06, "HSE06": -0.09}, {"member": "cell 5, site 110, In 25 (4 O)", "note": "Its form is shallow in r²SCAN, and may ionise in a larger cell.", "r²SCAN": -0.89, "LAK": -0.88, "HSE06": -1.05}, {"member": "cell 5, site 117, In 35 (3 O)", "r²SCAN": -0.31, "LAK": -0.3, "HSE06": -0.37}, {"member": "cell 5, site 73, In 1 (5 O)", "r²SCAN": -0.39, "LAK": -0.4, "HSE06": -0.47}, {"member": "cell 5, site 73, In 27 (5 O)", "r²SCAN": -0.6, "LAK": -0.63, "HSE06": -0.68}, {"member": "cell 6, site 85, In 3 (4 O)", "r²SCAN": -0.39, "LAK": -0.37, "HSE06": -0.44}, {"note": "Its form relaxes to another structure in HSE06.", "r²SCAN": -0.23, "LAK": -0.23, "HSE06": -0.28}, {"note": "Its form relaxes to another structure in HSE06.", "r²SCAN": -0.27, "LAK": -0.31, "HSE06": -0.31}, {"member": "cell 7, site 76, In 14 (5 O)", "r²SCAN": -0.29, "LAK": -0.32, "HSE06": -0.34}, {"member": "cell 7, site 76, In 31 (3 O)", "r²SCAN": -0.09, "LAK": -0.11}, {"member": "cell 8, site 107, In 17 (4 O)", "note": "Its form leaves a lasting rearrangement of the film.", "r²SCAN": -0.34, "LAK": -0.34, "HSE06": -0.42}, {"member": "cell 8, site 126, In 15 (5 O)", "r²SCAN": 0.23, "LAK": 0.26, "HSE06": 0.22}, {"member": "cell 8, site 129, In 26 (4 O)", "note": "Its form is shallow in r²SCAN, and may ionise in a larger cell.", "r²SCAN": -0.57, "LAK": -0.59, "HSE06": -0.66}, {"member": "cell 8, site 85, In 34 (3 O)", "r²SCAN": -0.34, "LAK": -0.35, "HSE06": -0.38}]}, {"quantity": "the In 3d shift of the most changed metal within 4 Å at charge +2, with the hole, in eV", "methods_and_checks": ["Plane-wave PAW DFT in VASP 6.6.1, with the potentials In_d, Ga_d_GW, Zn, O and H, at 450 eV, in a periodic amorphous cell of about 72 metal atoms, made self-consistent at the one k-point (¼, ¼, ¼). Each run begins with a rough one in PBEsol, which in a charged cell gives a BRMIX warning, as it starts from neutral atoms. Every run is a single point at a structure that r²SCAN relaxed in our DFT code, in a cell that a learned potential had quenched. A defect's structure is a minimum from a search about one site. It needn't be the lowest there, nor its charge the stable one. The cell has one defect for about 100 O, and a uniform background cancels any charge. Its O are matched to the perfect film's by the least movement, which also names any vacant site, and a distance from the defect is from the nearest of that site and its H. r²SCAN and LAK are meta-GGAs, and HSE06 is a screened hybrid. A shift is a core electron's binding energy, as XPS sees it, less its element's mean in the perfect cell. An initial-state shift has no hole, and is that of the depth of r²SCAN's 1s level, for the metals too. A shift with the hole comes from the cost in total energy of taking an electron from one atom's O 1s, In 3d, Ga 2p or Zn 2p shell and out of the cell, while the valence electrons relax, without spin, and the atoms and the other core electrons are held. That cost less the 1s level's depth is set against its mean over eight O, or two atoms of that metal, drawn at random from the perfect cell, and the difference is added to the initial-state shift. A defect's cell is aligned with the perfect one on the levels of the half of the atoms that lie furthest from the defect. The atoms described are any hydroxyl's O, the nearest metal to any H on metal and, where electrons are trapped, the nearby metal or pair of metals whose spheres gain most s electrons in r²SCAN. Beside an H, those must also match the metals that hold the electrons in our DFT code. If that leaves no O or no metal, the most changed one is added, which is that within 4 Å whose 1s level the defect moves most, up or down. In, Ga and Zn count as bonded to O within 2.65, 2.35 and 2.5 Å, and to H within 2.45, 2.2 and 2.25, and H to O within 1.3. An initial-state shift can have the wrong sign beside a defect: in our first 450 or so defects, r²SCAN's hole added 0.4 to 1.0 eV at a hydroxyl, and took 0.3 to 1.0 eV from a metal with trapped electrons, 0.2 ± 0.1 from a hydride's metal and 0.1 ± 0.2 from an O beside a vacancy. Beside a charged defect that was alone, with no free carriers, the shifts would be roughly 0.2 eV higher for each positive charge and lower for each negative one, which can be 100% of them, and that isn't added. The few drawn atoms leave the zero of the shifts with a hole unsure by about 0.04 eV, or 8% of a shift of 0.5 eV. In five defects' cells, a cutoff of 600 eV or four k-points moved r²SCAN's shifts by at most 0.01 eV, or 2% of their mean size. Between gases, such shifts were within about 5% of those of PySCF with all electrons, though each metal had only two or three gases. No larger cell was tried, and no second code has repeated a film. Against hydroxyls' measured O 1s shifts in eight crystalline hydroxides and oxyhydroxides, r²SCAN's were 14% (0.16 eV) off on average, mostly too small, which passes our bar of 25%. LAK's and HSE06's were 12% off. In amorphous InGaZnO₄, ZnGa₂O₄ and ZnAl₂O₄, seven separations of O 1s from a metal's line, less the same in that metal's own oxide, were 92% (0.23 eV) off in r²SCAN, which misses that bar, though the sources themselves scatter by 0.1 to 0.3 eV. The shifts of metal–metal bonds in GaSe and InSe had the right sign and were 33% too small, but are too few for a test. No shift at a vacancy or a hydride was checked."], "members": [{"member": "cell 1, site 154, In 8 (5 O)", "note": "Its form lies over another that a wider search found at its site.", "r²SCAN": 0.19, "LAK": 0.21}, {"member": "cell 1, site 154, from a later search, In 34 (5 O)", "r²SCAN": 0.24, "LAK": 0.24, "HSE06": 0.26}, {"member": "cell 1, site 159, In 17 (4 O)", "r²SCAN": 0.68, "LAK": 0.66, "HSE06": 0.74}, {"member": "cell 1, site 94, In 18 (5 O)", "r²SCAN": 0.33, "LAK": 0.36, "HSE06": 0.32}, {"member": "cell 2, site 170, In 28 (5 O)", "r²SCAN": 0.41, "LAK": 0.41, "HSE06": 0.43}, {"member": "cell 3, site 129, In 6 (5 O)", "note": "Its form leaves a lasting rearrangement of the film.", "r²SCAN": 0.51, "LAK": 0.5, "HSE06": 0.58}, {"member": "cell 3, site 141, In 23 (5 O)", "note": "Its form lies over another that a wider search found at its site. Its form relaxes to another structure in HSE06.", "r²SCAN": 0.53, "LAK": 0.52, "HSE06": 0.59}, {"member": "cell 3, site 141, from a later search, In 23 (5 O)", "note": "Its form leaves a lasting rearrangement of the film.", "r²SCAN": 0.39, "LAK": 0.37}, {"member": "cell 4, site 122, In 35 (5 O)", "r²SCAN": 0.51, "LAK": 0.5, "HSE06": 0.57}, {"member": "cell 4, site 166, In 16 (5 O)", "r²SCAN": 0.77, "LAK": 0.79, "HSE06": 0.83}, {"member": "cell 4, site 167, In 10 (5 O)", "r²SCAN": 0.44, "LAK": 0.42, "HSE06": 0.49}, {"member": "cell 4, site 78, In 27 (5 O)", "r²SCAN": 0.5, "LAK": 0.49, "HSE06": 0.54}, {"member": "cell 5, site 110, In 25 (5 O)", "r²SCAN": 0.69, "LAK": 0.72, "HSE06": 0.76}, {"member": "cell 5, site 117, In 35 (6 O)", "r²SCAN": 0.35, "LAK": 0.39, "HSE06": 0.38}, {"note": "Its form lies over another that a wider search found at its site."}, {"member": "cell 7, site 76, In 12 (4 O)", "r²SCAN": 0.48, "HSE06": 0.53}, {"member": "cell 8, site 129, In 30 (5 O)", "r²SCAN": 0.28, "LAK": 0.26, "HSE06": 0.34}, {"member": "cell 8, site 85, In 25 (5 O)", "r²SCAN": 0.5, "LAK": 0.49, "HSE06": 0.59}]}, {"quantity": "the O 1s shift of the most changed O within 4 Å at charge +2, with the hole, in eV", "methods_and_checks": ["Plane-wave PAW DFT in VASP 6.6.1, with the potentials In_d, Ga_d_GW, Zn, O and H, at 450 eV, in a periodic amorphous cell of about 72 metal atoms, made self-consistent at the one k-point (¼, ¼, ¼). Each run begins with a rough one in PBEsol, which in a charged cell gives a BRMIX warning, as it starts from neutral atoms. Every run is a single point at a structure that r²SCAN relaxed in our DFT code, in a cell that a learned potential had quenched. A defect's structure is a minimum from a search about one site. It needn't be the lowest there, nor its charge the stable one. The cell has one defect for about 100 O, and a uniform background cancels any charge. Its O are matched to the perfect film's by the least movement, which also names any vacant site, and a distance from the defect is from the nearest of that site and its H. r²SCAN and LAK are meta-GGAs, and HSE06 is a screened hybrid. A shift is a core electron's binding energy, as XPS sees it, less its element's mean in the perfect cell. An initial-state shift has no hole, and is that of the depth of r²SCAN's 1s level, for the metals too. A shift with the hole comes from the cost in total energy of taking an electron from one atom's O 1s, In 3d, Ga 2p or Zn 2p shell and out of the cell, while the valence electrons relax, without spin, and the atoms and the other core electrons are held. That cost less the 1s level's depth is set against its mean over eight O, or two atoms of that metal, drawn at random from the perfect cell, and the difference is added to the initial-state shift. A defect's cell is aligned with the perfect one on the levels of the half of the atoms that lie furthest from the defect. The atoms described are any hydroxyl's O, the nearest metal to any H on metal and, where electrons are trapped, the nearby metal or pair of metals whose spheres gain most s electrons in r²SCAN. Beside an H, those must also match the metals that hold the electrons in our DFT code. If that leaves no O or no metal, the most changed one is added, which is that within 4 Å whose 1s level the defect moves most, up or down. In, Ga and Zn count as bonded to O within 2.65, 2.35 and 2.5 Å, and to H within 2.45, 2.2 and 2.25, and H to O within 1.3. An initial-state shift can have the wrong sign beside a defect: in our first 450 or so defects, r²SCAN's hole added 0.4 to 1.0 eV at a hydroxyl, and took 0.3 to 1.0 eV from a metal with trapped electrons, 0.2 ± 0.1 from a hydride's metal and 0.1 ± 0.2 from an O beside a vacancy. Beside a charged defect that was alone, with no free carriers, the shifts would be roughly 0.2 eV higher for each positive charge and lower for each negative one, which can be 100% of them, and that isn't added. The few drawn atoms leave the zero of the shifts with a hole unsure by about 0.04 eV, or 8% of a shift of 0.5 eV. In five defects' cells, a cutoff of 600 eV or four k-points moved r²SCAN's shifts by at most 0.01 eV, or 2% of their mean size. Between gases, such shifts were within about 5% of those of PySCF with all electrons, though each metal had only two or three gases. No larger cell was tried, and no second code has repeated a film. Against hydroxyls' measured O 1s shifts in eight crystalline hydroxides and oxyhydroxides, r²SCAN's were 14% (0.16 eV) off on average, mostly too small, which passes our bar of 25%. LAK's and HSE06's were 12% off. In amorphous InGaZnO₄, ZnGa₂O₄ and ZnAl₂O₄, seven separations of O 1s from a metal's line, less the same in that metal's own oxide, were 92% (0.23 eV) off in r²SCAN, which misses that bar, though the sources themselves scatter by 0.1 to 0.3 eV. The shifts of metal–metal bonds in GaSe and InSe had the right sign and were 33% too small, but are too few for a test. No shift at a vacancy or a hydride was checked."], "members": [{"member": "cell 1, site 154, O 101 (In2Zn)", "note": "Its form lies over another that a wider search found at its site.", "r²SCAN": -0.66, "LAK": -0.65, "HSE06": -0.69}, {"member": "cell 1, site 154, from a later search, O 101 (InGaZn)", "r²SCAN": 0.74, "LAK": 0.76, "HSE06": 0.75}, {"member": "cell 1, site 157, O 153 (In2GaZn)", "note": "Its form leaves a lasting rearrangement of the film.", "r²SCAN": 0.22, "LAK": 0.21, "HSE06": 0.22}, {"member": "cell 1, site 159, O 99 (In4)", "r²SCAN": 0.01, "LAK": 0.0, "HSE06": 0.04}, {"member": "cell 1, site 94, O 143 (InGaZn2)", "r²SCAN": 0.6, "LAK": 0.61, "HSE06": 0.6}, {"member": "cell 2, site 109, O 144 (InGaZn)", "note": "Its form leaves a lasting rearrangement of the film.", "r²SCAN": -0.46, "LAK": -0.44, "HSE06": -0.46}, {"note": "Its form leaves a lasting rearrangement of the film. Its form lies over another that a wider search found at its site.", "r²SCAN": -0.34, "LAK": -0.34, "HSE06": -0.32}, {"note": "Its form leaves a lasting rearrangement of the film. Its form lies over another that a wider search found at its site."}, {"member": "cell 2, site 170, O 160 (InGa2)", "r²SCAN": 0.8, "LAK": 0.81, "HSE06": 0.84}, {"member": "cell 2, site 82, O 142 (InGaZn)", "r²SCAN": 0.23, "LAK": 0.23, "HSE06": 0.27}, {"member": "cell 3, site 118, O 122 (In2GaZn)", "r²SCAN": 0.44, "LAK": 0.46}, {"member": "cell 3, site 121, O 84 (InGaZn)", "note": "Its form leaves a lasting rearrangement of the film.", "r²SCAN": 0.54, "LAK": 0.55, "HSE06": 0.55}, {"member": "cell 3, site 129, O 166 (In2Ga)", "note": "Its form leaves a lasting rearrangement of the film.", "LAK": -0.1, "HSE06": -0.13}, {"member": "cell 3, site 141, O 159 (In4)", "note": "Its form lies over another that a wider search found at its site. Its form relaxes to another structure in HSE06.", "LAK": -0.24, "HSE06": -0.22}, {"member": "cell 3, site 141, from a later search, O 95 (In3)", "note": "Its form leaves a lasting rearrangement of the film.", "r²SCAN": -0.27, "LAK": -0.28, "HSE06": -0.26}, {"member": "cell 4, site 122, O 171 (In3)", "r²SCAN": 0.29, "LAK": 0.28, "HSE06": 0.34}, {"member": "cell 4, site 166, O 167 (In2Ga)", "r²SCAN": 0.72, "LAK": 0.74, "HSE06": 0.78}, {"member": "cell 4, site 167, O 156 (InGaZn2)", "r²SCAN": 0.13, "LAK": 0.11, "HSE06": 0.1}, {"member": "cell 4, site 78, O 83 (InGa2Zn)", "r²SCAN": 0.59, "LAK": 0.6, "HSE06": 0.61}, {"member": "cell 5, site 109, O 96 (In2GaZn)", "r²SCAN": 0.65, "LAK": 0.66, "HSE06": 0.68}, {"member": "cell 5, site 110, O 86 (InGaZn)", "r²SCAN": 0.42, "LAK": 0.41, "HSE06": 0.43}, {"member": "cell 5, site 117, O 83 (InGa2Zn)", "r²SCAN": 1.28, "LAK": 1.29, "HSE06": 1.32}, {"member": "cell 5, site 73, O 134 (In3Ga)", "note": "Its form leaves a lasting rearrangement of the film.", "r²SCAN": 0.09, "LAK": 0.07, "HSE06": 0.1}, {"member": "cell 6, site 108, O 122 (InGa2)", "note": "Its form lies over another that a wider search found at its site.", "r²SCAN": 0.71, "LAK": 0.75, "HSE06": 0.75}, {"member": "cell 6, site 108, from a later search, O 122 (InGa2)", "note": "Its form leaves a lasting rearrangement of the film. Its form lies over another that a wider search found at its site.", "r²SCAN": 0.76, "LAK": 0.79, "HSE06": 0.8}, {"member": "cell 6, site 118, O 79 (In3Zn)", "r²SCAN": -0.11, "HSE06": -0.11}, {"member": "cell 6, site 150, O 94 (In3Ga)", "r²SCAN": 1.03, "LAK": 1.06, "HSE06": 1.08}, {"member": "cell 6, site 85, O 154 (In2GaZn)", "r²SCAN": 0.36, "LAK": 0.37, "HSE06": 0.34}, {"note": "Its form lies over another that a wider search found at its site."}, {"member": "cell 7, site 76, O 99 (In4)", "r²SCAN": 0.5, "LAK": 0.52, "HSE06": 0.55}, {"member": "cell 7, site 78, O 130 (In3Ga)", "r²SCAN": 0.71, "LAK": 0.73, "HSE06": 0.77}, {"member": "cell 7, site 80, O 150 (InGa3)", "note": "Its form leaves a lasting rearrangement of the film.", "r²SCAN": 1.46, "LAK": 1.48, "HSE06": 1.52}, {"member": "cell 8, site 107, O 116 (InGaZn2)", "note": "Its form leaves a lasting rearrangement of the film.", "r²SCAN": 1.08, "LAK": 1.09, "HSE06": 1.14}, {"member": "cell 8, site 126, O 135 (In2Ga)", "r²SCAN": 0.0, "LAK": 0.01, "HSE06": 0.02}, {"member": "cell 8, site 129, O 84 (In2Zn)", "r²SCAN": -0.27, "LAK": -0.27, "HSE06": -0.31}, {"member": "cell 8, site 85, O 127 (In3)", "r²SCAN": 0.38, "LAK": 0.4}]}, {"quantity": "the O 1s shift of the most changed O within 4 Å at charge 0, with the hole, in eV", "methods_and_checks": ["Plane-wave PAW DFT in VASP 6.6.1, with the potentials In_d, Ga_d_GW, Zn, O and H, at 450 eV, in a periodic amorphous cell of about 72 metal atoms, made self-consistent at the one k-point (¼, ¼, ¼). Each run begins with a rough one in PBEsol, which in a charged cell gives a BRMIX warning, as it starts from neutral atoms. Every run is a single point at a structure that r²SCAN relaxed in our DFT code, in a cell that a learned potential had quenched. A defect's structure is a minimum from a search about one site. It needn't be the lowest there, nor its charge the stable one. The cell has one defect for about 100 O, and a uniform background cancels any charge. Its O are matched to the perfect film's by the least movement, which also names any vacant site, and a distance from the defect is from the nearest of that site and its H. r²SCAN and LAK are meta-GGAs, and HSE06 is a screened hybrid. A shift is a core electron's binding energy, as XPS sees it, less its element's mean in the perfect cell. An initial-state shift has no hole, and is that of the depth of r²SCAN's 1s level, for the metals too. A shift with the hole comes from the cost in total energy of taking an electron from one atom's O 1s, In 3d, Ga 2p or Zn 2p shell and out of the cell, while the valence electrons relax, without spin, and the atoms and the other core electrons are held. That cost less the 1s level's depth is set against its mean over eight O, or two atoms of that metal, drawn at random from the perfect cell, and the difference is added to the initial-state shift. A defect's cell is aligned with the perfect one on the levels of the half of the atoms that lie furthest from the defect. The atoms described are any hydroxyl's O, the nearest metal to any H on metal and, where electrons are trapped, the nearby metal or pair of metals whose spheres gain most s electrons in r²SCAN. Beside an H, those must also match the metals that hold the electrons in our DFT code. If that leaves no O or no metal, the most changed one is added, which is that within 4 Å whose 1s level the defect moves most, up or down. In, Ga and Zn count as bonded to O within 2.65, 2.35 and 2.5 Å, and to H within 2.45, 2.2 and 2.25, and H to O within 1.3. An initial-state shift can have the wrong sign beside a defect: in our first 450 or so defects, r²SCAN's hole added 0.4 to 1.0 eV at a hydroxyl, and took 0.3 to 1.0 eV from a metal with trapped electrons, 0.2 ± 0.1 from a hydride's metal and 0.1 ± 0.2 from an O beside a vacancy. Beside a charged defect that was alone, with no free carriers, the shifts would be roughly 0.2 eV higher for each positive charge and lower for each negative one, which can be 100% of them, and that isn't added. The few drawn atoms leave the zero of the shifts with a hole unsure by about 0.04 eV, or 8% of a shift of 0.5 eV. In five defects' cells, a cutoff of 600 eV or four k-points moved r²SCAN's shifts by at most 0.01 eV, or 2% of their mean size. Between gases, such shifts were within about 5% of those of PySCF with all electrons, though each metal had only two or three gases. No larger cell was tried, and no second code has repeated a film. Against hydroxyls' measured O 1s shifts in eight crystalline hydroxides and oxyhydroxides, r²SCAN's were 14% (0.16 eV) off on average, mostly too small, which passes our bar of 25%. LAK's and HSE06's were 12% off. In amorphous InGaZnO₄, ZnGa₂O₄ and ZnAl₂O₄, seven separations of O 1s from a metal's line, less the same in that metal's own oxide, were 92% (0.23 eV) off in r²SCAN, which misses that bar, though the sources themselves scatter by 0.1 to 0.3 eV. The shifts of metal–metal bonds in GaSe and InSe had the right sign and were 33% too small, but are too few for a test. No shift at a vacancy or a hydride was checked."], "members": [{"member": "cell 1, site 154, O 163 (In2Ga)", "note": "Its form relaxes to another structure in HSE06.", "r²SCAN": -0.19, "LAK": -0.19, "HSE06": -0.2}, {"member": "cell 1, site 157, O 153 (InGaZn)", "r²SCAN": -0.57, "LAK": -0.61, "HSE06": -0.63}, {"member": "cell 1, site 159, O 88 (In4)", "r²SCAN": -1.23, "LAK": -1.25, "HSE06": -1.3}, {"member": "cell 1, site 94, O 143 (InGaZn2)", "r²SCAN": 0.26, "LAK": 0.24, "HSE06": 0.23}, {"note": "Its form is shallow in r²SCAN, and may ionise in a larger cell.", "r²SCAN": 0.05, "LAK": 0.05, "HSE06": 0.02}, {"r²SCAN": 0.82, "LAK": 0.8, "HSE06": 0.83}, {"member": "cell 2, site 170, O 168 (In3)", "note": "Its form is shallow in r²SCAN, and may ionise in a larger cell.", "r²SCAN": -0.52, "LAK": -0.55, "HSE06": -0.55}, {"member": "cell 2, site 82, O 139 (InGaZn)", "r²SCAN": 0.02, "LAK": 0.0, "HSE06": 0.02}, {"member": "cell 3, site 118, O 125 (Ga2Zn)", "r²SCAN": 0.01, "LAK": 0.0, "HSE06": -0.01}, {"member": "cell 3, site 121, O 84 (InGaZn)", "r²SCAN": 0.05, "LAK": 0.02, "HSE06": 0.04}, {"member": "cell 3, site 129, O 166 (In2Ga)", "r²SCAN": -0.2, "HSE06": -0.22}, {"member": "cell 3, site 141, O 145 (InGa2Zn)", "LAK": 0.13, "HSE06": 0.15}, {"member": "cell 4, site 122, O 126 (InGa2)", "note": "Its form is shallow in r²SCAN, and may ionise in a larger cell.", "r²SCAN": -0.8, "LAK": -0.84, "HSE06": -0.83}, {"member": "cell 4, site 166, O 167 (In3)", "r²SCAN": -0.24, "LAK": -0.26, "HSE06": -0.22}, {"member": "cell 4, site 167, O 154 (In2Ga)", "LAK": -0.19}, {"member": "cell 4, site 78, O 83 (InGa2Zn)", "note": "Its form relaxes to another structure in HSE06.", "r²SCAN": 0.31, "LAK": 0.27, "HSE06": 0.3}, {"r²SCAN": 0.38, "LAK": 0.41, "HSE06": 0.4}, {"member": "cell 5, site 110, O 72 (In3GaZn)", "note": "Its form is shallow in r²SCAN, and may ionise in a larger cell.", "r²SCAN": -0.36, "LAK": -0.4, "HSE06": -0.42}, {"member": "cell 5, site 117, O 162 (InGaZn)", "r²SCAN": -0.34, "LAK": -0.34, "HSE06": -0.36}, {"member": "cell 5, site 73, O 136 (In2Ga2)", "r²SCAN": 0.07, "LAK": 0.04, "HSE06": 0.06}, {"r²SCAN": -0.2, "LAK": -0.21, "HSE06": -0.22}, {"member": "cell 6, site 118, O 142 (InGaZn)", "r²SCAN": 0.15}, {"member": "cell 6, site 150, O 94 (In3)", "r²SCAN": -0.14, "HSE06": -0.15}, {"member": "cell 6, site 85, O 154 (InGaZn)", "r²SCAN": 0.04, "LAK": 0.03, "HSE06": 0.0}, {"note": "Its form relaxes to another structure in HSE06.", "r²SCAN": -0.22, "LAK": -0.27}, {"member": "cell 7, site 76, O 88 (In4)", "r²SCAN": -0.1, "HSE06": -0.09}, {"LAK": 0.15, "HSE06": 0.15}, {"member": "cell 7, site 80, O 126 (In2Ga)", "note": "Its form leaves a lasting rearrangement of the film.", "r²SCAN": 0.44, "LAK": 0.46, "HSE06": 0.44}, {"member": "cell 8, site 107, O 87 (In2Ga2)", "note": "Its form leaves a lasting rearrangement of the film.", "r²SCAN": 0.82, "LAK": 0.83, "HSE06": 0.85}, {"member": "cell 8, site 126, O 135 (In2Ga)", "r²SCAN": 0.01, "LAK": 0.02, "HSE06": 0.03}, {"member": "cell 8, site 129, O 122 (In2Ga)", "note": "Its form is shallow in r²SCAN, and may ionise in a larger cell.", "r²SCAN": -0.64, "LAK": -0.65, "HSE06": -0.71}, {"member": "cell 8, site 85, O 101 (In3Ga)", "r²SCAN": -0.24, "HSE06": -0.28}]}, {"quantity": "the Zn 2p shift of the most changed metal within 4 Å at charge +2, with the hole, in eV", "methods_and_checks": ["Plane-wave PAW DFT in VASP 6.6.1, with the potentials In_d, Ga_d_GW, Zn, O and H, at 450 eV, in a periodic amorphous cell of about 72 metal atoms, made self-consistent at the one k-point (¼, ¼, ¼). Each run begins with a rough one in PBEsol, which in a charged cell gives a BRMIX warning, as it starts from neutral atoms. Every run is a single point at a structure that r²SCAN relaxed in our DFT code, in a cell that a learned potential had quenched. A defect's structure is a minimum from a search about one site. It needn't be the lowest there, nor its charge the stable one. The cell has one defect for about 100 O, and a uniform background cancels any charge. Its O are matched to the perfect film's by the least movement, which also names any vacant site, and a distance from the defect is from the nearest of that site and its H. r²SCAN and LAK are meta-GGAs, and HSE06 is a screened hybrid. A shift is a core electron's binding energy, as XPS sees it, less its element's mean in the perfect cell. An initial-state shift has no hole, and is that of the depth of r²SCAN's 1s level, for the metals too. A shift with the hole comes from the cost in total energy of taking an electron from one atom's O 1s, In 3d, Ga 2p or Zn 2p shell and out of the cell, while the valence electrons relax, without spin, and the atoms and the other core electrons are held. That cost less the 1s level's depth is set against its mean over eight O, or two atoms of that metal, drawn at random from the perfect cell, and the difference is added to the initial-state shift. A defect's cell is aligned with the perfect one on the levels of the half of the atoms that lie furthest from the defect. The atoms described are any hydroxyl's O, the nearest metal to any H on metal and, where electrons are trapped, the nearby metal or pair of metals whose spheres gain most s electrons in r²SCAN. Beside an H, those must also match the metals that hold the electrons in our DFT code. If that leaves no O or no metal, the most changed one is added, which is that within 4 Å whose 1s level the defect moves most, up or down. In, Ga and Zn count as bonded to O within 2.65, 2.35 and 2.5 Å, and to H within 2.45, 2.2 and 2.25, and H to O within 1.3. An initial-state shift can have the wrong sign beside a defect: in our first 450 or so defects, r²SCAN's hole added 0.4 to 1.0 eV at a hydroxyl, and took 0.3 to 1.0 eV from a metal with trapped electrons, 0.2 ± 0.1 from a hydride's metal and 0.1 ± 0.2 from an O beside a vacancy. Beside a charged defect that was alone, with no free carriers, the shifts would be roughly 0.2 eV higher for each positive charge and lower for each negative one, which can be 100% of them, and that isn't added. The few drawn atoms leave the zero of the shifts with a hole unsure by about 0.04 eV, or 8% of a shift of 0.5 eV. In five defects' cells, a cutoff of 600 eV or four k-points moved r²SCAN's shifts by at most 0.01 eV, or 2% of their mean size. Between gases, such shifts were within about 5% of those of PySCF with all electrons, though each metal had only two or three gases. No larger cell was tried, and no second code has repeated a film. Against hydroxyls' measured O 1s shifts in eight crystalline hydroxides and oxyhydroxides, r²SCAN's were 14% (0.16 eV) off on average, mostly too small, which passes our bar of 25%. LAK's and HSE06's were 12% off. In amorphous InGaZnO₄, ZnGa₂O₄ and ZnAl₂O₄, seven separations of O 1s from a metal's line, less the same in that metal's own oxide, were 92% (0.23 eV) off in r²SCAN, which misses that bar, though the sources themselves scatter by 0.1 to 0.3 eV. The shifts of metal–metal bonds in GaSe and InSe had the right sign and were 33% too small, but are too few for a test. No shift at a vacancy or a hydride was checked."], "members": [{"member": "cell 1, site 157, Zn 70 (4 O)", "note": "Its form leaves a lasting rearrangement of the film.", "r²SCAN": 0.82, "LAK": 0.82, "HSE06": 0.85}, {"member": "cell 2, site 109, Zn 69 (4 O)", "note": "Its form leaves a lasting rearrangement of the film.", "r²SCAN": -0.03, "LAK": -0.01, "HSE06": -0.01}, {"note": "Its form leaves a lasting rearrangement of the film. Its form lies over another that a wider search found at its site."}, {"member": "cell 2, site 82, Zn 67 (3 O)", "r²SCAN": 0.24, "LAK": 0.23, "HSE06": 0.24}, {"member": "cell 3, site 118, Zn 60 (3 O)", "r²SCAN": 0.8, "LAK": 0.8, "HSE06": 0.85}, {"member": "cell 5, site 73, Zn 62 (3 O)", "note": "Its form leaves a lasting rearrangement of the film.", "r²SCAN": 0.69, "LAK": 0.63, "HSE06": 0.78}, {"member": "cell 6, site 108, Zn 65 (5 O)", "note": "Its form lies over another that a wider search found at its site.", "r²SCAN": 0.14, "HSE06": 0.15}, {"member": "cell 6, site 118, Zn 69 (4 O)", "r²SCAN": 0.24, "LAK": 0.22, "HSE06": 0.28}, {"member": "cell 8, site 107, Zn 62 (4 O)", "note": "Its form leaves a lasting rearrangement of the film.", "r²SCAN": 0.6, "LAK": 0.61, "HSE06": 0.63}]}, {"quantity": "the Ga 2p shift of the most changed metal within 4 Å at charge +2, with the hole, in eV", "methods_and_checks": ["Plane-wave PAW DFT in VASP 6.6.1, with the potentials In_d, Ga_d_GW, Zn, O and H, at 450 eV, in a periodic amorphous cell of about 72 metal atoms, made self-consistent at the one k-point (¼, ¼, ¼). Each run begins with a rough one in PBEsol, which in a charged cell gives a BRMIX warning, as it starts from neutral atoms. Every run is a single point at a structure that r²SCAN relaxed in our DFT code, in a cell that a learned potential had quenched. A defect's structure is a minimum from a search about one site. It needn't be the lowest there, nor its charge the stable one. The cell has one defect for about 100 O, and a uniform background cancels any charge. Its O are matched to the perfect film's by the least movement, which also names any vacant site, and a distance from the defect is from the nearest of that site and its H. r²SCAN and LAK are meta-GGAs, and HSE06 is a screened hybrid. A shift is a core electron's binding energy, as XPS sees it, less its element's mean in the perfect cell. An initial-state shift has no hole, and is that of the depth of r²SCAN's 1s level, for the metals too. A shift with the hole comes from the cost in total energy of taking an electron from one atom's O 1s, In 3d, Ga 2p or Zn 2p shell and out of the cell, while the valence electrons relax, without spin, and the atoms and the other core electrons are held. That cost less the 1s level's depth is set against its mean over eight O, or two atoms of that metal, drawn at random from the perfect cell, and the difference is added to the initial-state shift. A defect's cell is aligned with the perfect one on the levels of the half of the atoms that lie furthest from the defect. The atoms described are any hydroxyl's O, the nearest metal to any H on metal and, where electrons are trapped, the nearby metal or pair of metals whose spheres gain most s electrons in r²SCAN. Beside an H, those must also match the metals that hold the electrons in our DFT code. If that leaves no O or no metal, the most changed one is added, which is that within 4 Å whose 1s level the defect moves most, up or down. In, Ga and Zn count as bonded to O within 2.65, 2.35 and 2.5 Å, and to H within 2.45, 2.2 and 2.25, and H to O within 1.3. An initial-state shift can have the wrong sign beside a defect: in our first 450 or so defects, r²SCAN's hole added 0.4 to 1.0 eV at a hydroxyl, and took 0.3 to 1.0 eV from a metal with trapped electrons, 0.2 ± 0.1 from a hydride's metal and 0.1 ± 0.2 from an O beside a vacancy. Beside a charged defect that was alone, with no free carriers, the shifts would be roughly 0.2 eV higher for each positive charge and lower for each negative one, which can be 100% of them, and that isn't added. The few drawn atoms leave the zero of the shifts with a hole unsure by about 0.04 eV, or 8% of a shift of 0.5 eV. In five defects' cells, a cutoff of 600 eV or four k-points moved r²SCAN's shifts by at most 0.01 eV, or 2% of their mean size. Between gases, such shifts were within about 5% of those of PySCF with all electrons, though each metal had only two or three gases. No larger cell was tried, and no second code has repeated a film. Against hydroxyls' measured O 1s shifts in eight crystalline hydroxides and oxyhydroxides, r²SCAN's were 14% (0.16 eV) off on average, mostly too small, which passes our bar of 25%. LAK's and HSE06's were 12% off. In amorphous InGaZnO₄, ZnGa₂O₄ and ZnAl₂O₄, seven separations of O 1s from a metal's line, less the same in that metal's own oxide, were 92% (0.23 eV) off in r²SCAN, which misses that bar, though the sources themselves scatter by 0.1 to 0.3 eV. The shifts of metal–metal bonds in GaSe and InSe had the right sign and were 33% too small, but are too few for a test. No shift at a vacancy or a hydride was checked."], "members": [{"note": "Its form leaves a lasting rearrangement of the film. Its form lies over another that a wider search found at its site.", "r²SCAN": 0.75, "LAK": 0.8, "HSE06": 0.76}, {"member": "cell 3, site 121, Ga 55 (4 O)", "note": "Its form leaves a lasting rearrangement of the film.", "r²SCAN": -0.67, "LAK": -0.69, "HSE06": -0.71}, {"member": "cell 5, site 109, Ga 39 (4 O)", "r²SCAN": 0.55, "LAK": 0.55, "HSE06": 0.57}, {"member": "cell 6, site 108, from a later search, Ga 49 (4 O)", "note": "Its form leaves a lasting rearrangement of the film. Its form lies over another that a wider search found at its site.", "r²SCAN": 0.24, "LAK": 0.24, "HSE06": 0.27}, {"member": "cell 6, site 150, Ga 59 (4 O)", "r²SCAN": 0.54, "LAK": 0.53, "HSE06": 0.59}, {"member": "cell 6, site 85, Ga 48 (4 O)", "r²SCAN": 0.09, "LAK": 0.07, "HSE06": 0.1}, {"member": "cell 7, site 78, Ga 58 (4 O)", "r²SCAN": 0.85, "LAK": 0.86, "HSE06": 0.94}, {"member": "cell 7, site 80, Ga 46 (4 O)", "note": "Its form leaves a lasting rearrangement of the film.", "r²SCAN": 0.74, "LAK": 0.77, "HSE06": 0.78}, {"member": "cell 8, site 126, Ga 56 (4 O)", "r²SCAN": -0.08, "LAK": -0.13, "HSE06": -0.08}], "agreement": {"margin": 0.05, "all methods": {"on_each_member's_sign": {"agree": 9, "disagree": 0}, "on_each_pair's_order": {"agree": 34, "disagree": 0, "too_close_to_tell": 2}}, "LAK against r²SCAN": {"on_each_member's_sign": {"agree": 9, "disagree": 0}, "on_each_pair's_order": {"agree": 34, "disagree": 0, "too_close_to_tell": 2}, "mean_difference": -0.00111, "mean_absolute_difference_as_percent_of_the_mean_size": 4.2, "mean_absolute_difference_in_changes_between_members_as_percent_of_their_mean_size": 6.1}, "HSE06 against r²SCAN": {"on_each_member's_sign": {"agree": 9, "disagree": 0}, "on_each_pair's_order": {"agree": 34, "disagree": 0, "too_close_to_tell": 2}, "mean_difference": 0.0233, "mean_absolute_difference_as_percent_of_the_mean_size": 6.4, "mean_absolute_difference_in_changes_between_members_as_percent_of_their_mean_size": 7.4}}}, {"quantity": "the Zn 2p shift of a metal with a share of the trapped electrons at charge 0, with the hole, in eV", "methods_and_checks": ["Plane-wave PAW DFT in VASP 6.6.1, with the potentials In_d, Ga_d_GW, Zn, O and H, at 450 eV, in a periodic amorphous cell of about 72 metal atoms, made self-consistent at the one k-point (¼, ¼, ¼). Each run begins with a rough one in PBEsol, which in a charged cell gives a BRMIX warning, as it starts from neutral atoms. Every run is a single point at a structure that r²SCAN relaxed in our DFT code, in a cell that a learned potential had quenched. A defect's structure is a minimum from a search about one site. It needn't be the lowest there, nor its charge the stable one. The cell has one defect for about 100 O, and a uniform background cancels any charge. Its O are matched to the perfect film's by the least movement, which also names any vacant site, and a distance from the defect is from the nearest of that site and its H. r²SCAN and LAK are meta-GGAs, and HSE06 is a screened hybrid. A shift is a core electron's binding energy, as XPS sees it, less its element's mean in the perfect cell. An initial-state shift has no hole, and is that of the depth of r²SCAN's 1s level, for the metals too. A shift with the hole comes from the cost in total energy of taking an electron from one atom's O 1s, In 3d, Ga 2p or Zn 2p shell and out of the cell, while the valence electrons relax, without spin, and the atoms and the other core electrons are held. That cost less the 1s level's depth is set against its mean over eight O, or two atoms of that metal, drawn at random from the perfect cell, and the difference is added to the initial-state shift. A defect's cell is aligned with the perfect one on the levels of the half of the atoms that lie furthest from the defect. The atoms described are any hydroxyl's O, the nearest metal to any H on metal and, where electrons are trapped, the nearby metal or pair of metals whose spheres gain most s electrons in r²SCAN. Beside an H, those must also match the metals that hold the electrons in our DFT code. If that leaves no O or no metal, the most changed one is added, which is that within 4 Å whose 1s level the defect moves most, up or down. In, Ga and Zn count as bonded to O within 2.65, 2.35 and 2.5 Å, and to H within 2.45, 2.2 and 2.25, and H to O within 1.3. An initial-state shift can have the wrong sign beside a defect: in our first 450 or so defects, r²SCAN's hole added 0.4 to 1.0 eV at a hydroxyl, and took 0.3 to 1.0 eV from a metal with trapped electrons, 0.2 ± 0.1 from a hydride's metal and 0.1 ± 0.2 from an O beside a vacancy. Beside a charged defect that was alone, with no free carriers, the shifts would be roughly 0.2 eV higher for each positive charge and lower for each negative one, which can be 100% of them, and that isn't added. The few drawn atoms leave the zero of the shifts with a hole unsure by about 0.04 eV, or 8% of a shift of 0.5 eV. In five defects' cells, a cutoff of 600 eV or four k-points moved r²SCAN's shifts by at most 0.01 eV, or 2% of their mean size. Between gases, such shifts were within about 5% of those of PySCF with all electrons, though each metal had only two or three gases. No larger cell was tried, and no second code has repeated a film. Against hydroxyls' measured O 1s shifts in eight crystalline hydroxides and oxyhydroxides, r²SCAN's were 14% (0.16 eV) off on average, mostly too small, which passes our bar of 25%. LAK's and HSE06's were 12% off. In amorphous InGaZnO₄, ZnGa₂O₄ and ZnAl₂O₄, seven separations of O 1s from a metal's line, less the same in that metal's own oxide, were 92% (0.23 eV) off in r²SCAN, which misses that bar, though the sources themselves scatter by 0.1 to 0.3 eV. The shifts of metal–metal bonds in GaSe and InSe had the right sign and were 33% too small, but are too few for a test. No shift at a vacancy or a hydride was checked."], "members": [{"member": "cell 3, site 129, Zn 68 (3 O)", "r²SCAN": -0.02, "LAK": -0.05}, {"member": "cell 3, site 141, Zn 67 (3 O)", "r²SCAN": 0.39, "LAK": 0.41, "HSE06": 0.34}, {"member": "cell 6, site 118, Zn 69 (3 O)", "LAK": -0.23, "HSE06": -0.23}, {"member": "cell 6, site 150, Zn 64 (3 O)", "LAK": 0.1, "HSE06": 0.08}, {"member": "cell 7, site 78, Zn 67 (3 O)", "r²SCAN": 0.31, "LAK": 0.27}]}]}